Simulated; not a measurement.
{"formula": "Tl2(HF2)2F", "space_group": "P-1", "property": "band gap", "method": {"name": "HSE06, without phonons or spin–orbit coupling, but for the values that name the coupling", "program": "dft", "known_error": "In our tests on 150 semiconductors to which it gave 1 to 4 eV, HSE06 missed the measured gap by 0.3 eV on average, and was up to about 1 eV too narrow in ionic ones."}, "notes": ["HSE06's band edges were sought on its k-mesh, at points where the ground state's bands lie at or near their edges, and where its own levels pointed to a narrower gap. So a place that symmetry doesn't fix is usually taken from those bands, and is only rough.", "The change that spin–orbit coupling makes to the gap is from HSE06 made self-consistent with it.", "Coordinates of k are in the reciprocal axes of the conventional cell."], "structure": {"cell": {"a": 5.94, "b": 6.793, "c": 7.503, "alpha": 82.69, "beta": 68.26, "gamma": 85.98}, "sites": [["Tl", "2i", 0.1332, 0.5647, 0.2151], ["Tl", "2i", 0.3789, 0.8749, 0.6541], ["H", "1a", 0, 0, 0], ["H", "1b", 0, 0, 0.5], ["H", "1d", 0.5, 0, 0], ["H", "1h", 0.5, 0.5, 0.5], ["F", "2i", 0.0713, 0.8424, 0.5235], ["F", "2i", 0.0808, 0.0777, 0.8479], ["F", "2i", 0.1952, 0.6353, 0.8422], ["F", "2i", 0.3627, 0.3933, 0.4971], ["F", "2i", 0.4831, 0.1258, 0.0918]], "relaxed_in": "r²SCAN", "starting_structure": "a calculated one from the Alexandria database"}, "values": {"band_gap_eV": 3.54, "gap_type": "indirect", "valence_top_at": "zone-boundary point k = (0, 0.5, 0)", "conduction_bottom_at": "zone-boundary point k = (0, 0.5, 0.5)", "least_direct_gap_eV": 3.8, "least_direct_gap_at": "near k = (0, 0.33, 0.33)", "band_gap_with_spin_orbit_eV": 3.56, "least_direct_gap_with_spin_orbit_eV": 3.82}, "ground_state": {"method": "r²SCAN", "program": "dft", "energy_above_hull_meV_per_atom": 45, "band_gap_eV": 2.85, "band_gap_with_spin_orbit_eV": 2.86, "magnetic_order": "none"}, "run_times": {"this_property": ["HSE06 single point with band energies, 2 runs (18 atoms): 7 s (18 k-points, bands at 2 k-points) and 15 s (36 k-points, bands at 8 k-points) on 16 vCPUs (AMD EPYC).", "HSE06+SOC single point with band energies (18 atoms, 18 k-points, bands at 2 k-points): 69 s on 16 vCPUs (AMD EPYC).", "Together these used 24 vCPU-minutes."]}}